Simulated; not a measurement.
{"formula": "SiSe2", "space_group": "I4/mcm", "property": "point defect", "of": {"defect": "F on Se's site"}, "method": {"name": "r²SCAN+rVV10 supercell at one k-point, searched from several starting structures in PBEsol, corrected for its size, and set against HSE06's band edges", "program": "VASP 6.6.1, with our DFT code for the band edges and the permittivity, and pydefect 0.10.1 for the correction"}, "notes": ["Charges from +1 to −1 were calculated, in a supercell of 48 atoms whose images lie 11.8 Å apart. There, at one mean-value k-point, away from Γ, VASP relaxed ten defect structures with PBEsol, and then, with r²SCAN+rVV10, the best at each charge that the defect held. A relaxation stops, often at its first step in the second functional, once it is predicted to gain under 4 meV more in the first or 8 meV in the second, and that gain is counted. One that runs out of steps may have up to 50 meV left. The size correction (after Kumagai and Oba) uses a static permittivity of 4.2 to 9.0 by axis.", "F₂ is taken as no richer than at 1000 K and 1 bar, and all else is at 0 K.", "The remaining notes are on the crystal's structure and ground state.", "The gap in r²SCAN+rVV10 is typically 20 to 30% too narrow, by our tests."], "caution": "Some of these results are doubtful; see the notes after them.", "structure": {"cell": {"a": 7.822, "c": 5.91}, "sites": [["Si", "4b", 0, 0.5, 0.25], ["Se", "8h", 0.1573, 0.6573, 0]], "relaxed_in": "r²SCAN+rVV10", "starting_structure": "a calculated one from the Materials Project"}, "values": {"host_band_gap_eV": 2.5, "stable_charges": [1, 0, -1], "transition_levels": [{"charges": "+1/0", "above_valence_band_eV": 0.6, "below_conduction_band_eV": 1.9}, {"charges": "0/-1", "above_valence_band_eV": 1.75, "below_conduction_band_eV": 0.75}], "formation_energy_with_fermi_level_at_valence_band_top_eV": {"+1": 1.1, "0": 1.7, "-1": 3.46}, "formation_energy_with_fermi_level_in_mid_gap_eV": 1.7, "growth_for_these_energies": {"favours_the_defect": "most", "chemical_potentials_from_elements_at_0_K_eV": {"F": -4.25, "Se": -0.71}, "in_equilibrium_with": ["elemental Si", "solid SiF₄ from the Materials Project"]}, "unpaired_electrons": {"+1": 0, "0": 1, "-1": 0}, "capture_of_a_carrier": {"charge_before": -1, "captures": "hole", "zero_phonon_line_eV": 1.75, "relaxation_energy_eV": 0.78, "mean_phonon_energy_meV": 29, "huang_rhys_factor": null, "classical_barrier_to_nonradiative_capture_eV": 0.31, "emission_peak_if_radiative_eV": 0.98, "emission_width_at_300_K_eV": 0.5}}, "ground_state": {"method": "r²SCAN+rVV10", "program": "our DFT code", "energy_above_hull_meV_per_atom": 30, "magnetic_order": "none"}, "notes_on_the_results": {"notes": ["Aligned by the mean electrostatic potential, HSE06's valence-band top lies 0.35 eV below r²SCAN+rVV10's, and its conduction-band bottom 0.25 eV above r²SCAN+rVV10's, whose gap is 1.90 eV with the supercell's settings. Unless it is said below, a deep level stays put while those edges move, so its depth changes by that edge's shift.", "At a charge of +1, it has 2 Si at 1.86 to 1.89 Å, where Se had 2 Si at 2.28 Å, and lies 0.9 Å off the site. At a charge of 0, with one unpaired electron and 48% of the atoms' spin on one Si, it has 1 Si at 1.62 Å, where Se had 2 Si at 2.28 Å (of which 1 Si is now 2.86 Å away), and lies 0.9 Å off the site. At a charge of −1, it has 1 Si at 1.62 Å, where Se had 2 Si at 2.28 Å (of which 1 Si is now 2.95 Å away), and lies 1.3 Å off the site, and one Si atom has moved 0.8 Å off its site.", "At a charge of −1 the defect can capture a hole from the valence-band top, which frees 1.75 eV. The atoms then move, by 9.2 amu^½ Å in mass-weighted distance, and give 0.78 eV to phonons, so the emission peaks at 0.98 eV. Of that relaxation, 0.08 eV is the correction for the cell's size, mostly for the ions' polarisation beyond it. The motion and its forces are only those within the cell. By the forces that set off that motion, the phonons' mean energy is 29 meV, and so the Huang–Rhys factor is 26. That makes the band 0.36 eV wide at half its height in the cold, and 0.50 eV at 300 K. The two states' parabolas cross 0.31 eV up, which is the classical barrier to capture without light. Any error in HSE06's gap passes into these energies. Stiff modes rule the phonons' mean energy, and far softer ones the atoms' motion, so that Huang–Rhys factor can't be trusted. In our tests in GaN, this method's emission peaks were 0.15 to 0.9 eV too low.", "Only the nearest neighbours are listed, so longer bonds may be left out. HSE06 often makes so wide a gap too narrow, by a few tenths of an eV or, in the widest, by over 2 eV, so levels may lie further from one edge or both than is given, and one just inside the true gap may be missed. The edges' error also passes into the formation energies of charged states, and of those with a shallow or localised carrier.", "The remaining notes are on the crystal's structure and ground state.", "The crystal lies 30 meV per atom above another structure of this formula, one built by analogy with a form of SiS₂, in space group P2_1/c, whose strongest bonds, judged by their lengths, form layers."], "on_the_method": {"known_error": "Twenty donors' levels were 0.15 eV from measured ones on average, but the seven deeper than 0.1 eV were 0.4 off and the worst 1.4; formation energies were 0.5 eV off for Schottky and Frenkel pairs, nearly all in halides, and a like calculation of neutral oxygen vacancies was 0.8 eV off."}}, "run_times": {"this_property": ["Our DFT code, r²SCAN single point, 2 runs (6 atoms): 5 s (45 k-points) and 7 s (256 k-points) on 4 vCPUs (AMD EPYC).", "Our DFT code, r²SCAN single point with band energies, 3 runs (6 atoms, 45 k-points): from 5 s (bands at 25 k-points) to 10 s (bands at 60 k-points) on 4 vCPUs (AMD EPYC), summing to 22 s.", "Our DFT code, HSE06 single point with band energies (6 atoms, 45 k-points, bands at 3 k-points): 19 s on 16 vCPUs (Intel Xeon).", "Our DFT code, r²SCAN single point with band energies (6 atoms, 5×5×5 k-mesh, bands at 4 k-points): 5 s on 4 vCPUs (Intel Xeon).", "Our DFT code, r²SCAN DFPT Γ-point phonons, permittivity and Born charges with their ground state (6 atoms, 96 k-points, further k-points of its own for the field's response): 21 s on 16 vCPUs (Intel Xeon).", "pydefect, finite-size charge corrections, 10 runs: 2 to 3 s each on 4 vCPUs, summing to 22 s.", "Its runs, timed or not, include those on the perfect crystal, and any on an element, but not those behind its hull of competing phases."]}}